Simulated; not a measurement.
{"material": "amorphous Si₄₆Se₅₄", "nominal_atomic_percent": {"Se": 54.0, "Si": 46.0}, "how_its_cells_were_made": "A learned potential (a NEP) cooled 6 melts of about 100 atoms (starting temperature 1200 K) at 0.7 K/ps, under 0.3 GPa, and another, PET-MAD, annealed them. VASP, in r²SCAN+rVV10 without spin, then relaxed each glass's atoms and volume at 0 K. The melts were cooled under a load, which was chosen to bring six trial glasses near their measured densities. So fast a quench leaves more disorder than a real glass has, and the composition may really crystallise or unmix.", "cell": "Number 4 of 6. One cell's values scatter about the glass's.", "atoms_in_the_cell": {"Se": 54, "Si": 46}, "structure": {"method": "A learned potential's quench, last relaxed in r²SCAN+rVV10 by our DFT code.", "cubic_cell_side_angstrom": 14.031, "positions_angstrom": {"Se": [[6.83, 1.34, 12.05], [9.35, 14.02, 3.45], [2.46, 0.14, 11.84], [4.34, 3.07, 4.58], [4.33, 2.31, 9.46], [3.29, 5.54, 1.76], [7.38, 4.54, 0.09], [13.93, 4.33, 3.04], [3.79, 3.15, 13.17], [10.43, 9.2, 8.37], [7.62, 12.97, 9.35], [13.27, 11.66, 8.23], [7.08, 8.31, 9.66], [6.22, 11.06, 6.67], [9.84, 12.52, 6.39], [12.72, 1.19, 2.15], [10.72, 6.62, 5.58], [13.25, 13.06, 4.79], [0.98, 4.04, 6.58], [4.21, 8.5, 4.83], [12.87, 5.57, 8.63], [6.39, 11.93, 2.94], [2.07, 1.88, 1.7], [9.21, 9.4, 2.25], [12.96, 10.76, 13.73], [3.13, 13.52, 4.08], [2.04, 12.06, 0.92], [1.66, 5.69, 11.59], [0.43, 7.54, 4.85], [9.18, 11.75, 13.43], [9.67, 4.02, 10.2], [4.01, 6.02, 8.13], [9.94, 2.03, 6.74], [1.44, 8.37, 8.5], [7.68, 8.17, 13.06], [12.86, 1.26, 13.11], [5.98, 5.0, 11.06], [7.91, 3.39, 3.99], [6.65, 0.48, 5.94], [2.16, 8.93, 12.74], [2.86, 11.52, 9.53], [11.91, 9.94, 5.13], [10.61, 5.17, 1.91], [6.95, 4.12, 7.47], [10.2, 0.44, 10.87], [5.38, 12.08, 13.12], [1.99, 10.92, 5.99], [9.62, 1.83, 0.11], [13.38, 6.68, 0.02], [6.64, 6.44, 3.1], [6.01, 1.38, 1.75], [4.53, 9.08, 1.16], [1.51, 0.67, 7.15], [13.38, 2.51, 10.02]], "Si": [[1.14, 10.94, 13.13], [9.67, 4.24, 0.04], [5.98, 10.85, 0.94], [5.96, 6.1, 6.89], [10.5, 1.62, 2.41], [10.66, 5.86, 9.29], [8.51, 1.46, 5.08], [12.73, 8.43, 10.77], [0.4, 4.77, 13.29], [8.92, 8.63, 11.17], [12.55, 7.95, 6.13], [7.39, 9.92, 3.54], [8.09, 10.01, 0.33], [7.66, 12.78, 7.11], [13.2, 7.87, 8.47], [5.27, 2.89, 11.45], [1.44, 12.23, 11.17], [4.07, 1.34, 0.52], [1.11, 5.35, 4.73], [3.49, 13.26, 13.66], [9.69, 7.08, 7.57], [1.28, 10.64, 8.15], [3.34, 5.08, 4.02], [11.56, 3.15, 5.46], [0.43, 7.57, 12.18], [12.44, 0.57, 10.94], [10.16, 3.57, 3.53], [9.98, 10.27, 6.35], [7.77, 9.59, 5.86], [5.28, 4.34, 9.0], [5.09, 6.39, 4.77], [0.85, 2.08, 5.41], [12.18, 10.61, 11.54], [7.29, 2.27, 0.06], [10.85, 4.81, 12.06], [1.36, 13.07, 5.56], [9.81, 10.87, 11.39], [7.5, 7.78, 7.42], [1.48, 4.22, 1.36], [13.26, 12.39, 10.41], [2.65, 1.7, 4.01], [9.93, 12.47, 9.63], [5.66, 8.51, 3.04], [12.84, 1.32, 4.5], [12.89, 3.36, 12.13], [10.81, 7.11, 11.21]]}}, "density": {"method": "The volume that VASP's r²SCAN+rVV10 gave after the learned potential's quench.", "known_error": "It was about 4% under the measured density in 32 chalcogenide glasses and films.", "g_per_cm3": 3.34}, "thermal_conductivity": {"method": "Calculated by the harmonic theory of Allen and Feldman, in r²SCAN+rVV10 without spin, by our plane-wave PAW DFT code. That relaxed the cell's atoms again at its volume, to 0.003 eV/Å, and found its force constants by perturbation theory, at 300 eV and Γ. They were interpolated to 4×4×4 wavevectors, with the long-ranged forces of the Born charges. A mode's diffusivity sums its couplings to the others by the heat flux, and we gave that sum's delta function a Gaussian's standard deviation of 0.59 meV, which is four spacings of the lower half of the modes. The modes have Bose–Einstein statistics, and the structure is frozen at every temperature. Anharmonicity, the long free paths of sound waves, any electrons' heat and a film's interfaces are left out.", "known_error": "It usually reads low, and it failed its check on changes. For about 35 chalcogenide glasses and films at room temperature, it gave a median of about 0.75 of the measured value, and 0.6 to 1.15 for eight in ten. Most bulk selenides read about 0.7, as did Ge₂Sb₂Te₅, the best-measured film, while one laboratory's films and two Te-rich glasses mostly read high. It followed the changes among bulk Ge–Ga–Se glasses, but among like tellurides it did worse than assuming none. Other temperatures are unchecked, and many such glasses soften or crystallise below 600 K.", "at_300_k_w_per_m_k": 0.194, "along_x_y_and_z_at_300_k_w_per_m_k": [0.164, 0.211, 0.209], "by_temperature_w_per_m_k": {"100 K": 0.153, "150 K": 0.172, "200 K": 0.183, "250 K": 0.19, "300 K": 0.194, "400 K": 0.199, "500 K": 0.202, "600 K": 0.203}}, "dielectric_response": {"method": "Perturbation theory in r²SCAN+rVV10 by our DFT code, on one shifted k-point, with the ions' part from the harmonic modes at Γ. One soft mode can dominate that part in a cell.", "known_error": "These weren't checked against measurements, and defect levels in a quenched cell's gap can inflate them. In 99 chalcogenide cells the electronic constant was a median 6% above that of a method in VASP, and the static one 9%.", "electronic_dielectric_constant": 6.12, "static_dielectric_constant": 7.9, "mean_born_charges_e": {"Se": -1.27, "Si": 1.49}}, "run_times": ["r²SCAN+rVV10 relaxation, perturbation theory with a field and Allen–Feldman sums in our DFT code (100 atoms): 664 s on 16 vCPUs (AMD EPYC)."]}